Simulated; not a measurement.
{"formula": "C14H19N", "space_group": "P-1", "property": "relaxed structure and formation energy", "method": {"name": "r²SCAN+rVV10", "program": "dft", "known_error": "On molecular and organic crystals with hydrogen in our tests, none with a Hubbard U, it put 14 formation energies 0.1 eV per atom below their measured enthalpies, and made volumes 5% too small, on average. Its competing phases and elements may have used any of our builds. Put on one zero, their energies agreed within 0.13 meV per atom in nine of ten, but about one magnetic run in fifty ended in another state."}, "notes": ["The hull is built from a list of measured and predicted phases of these elements, in the same method. Most of those were relaxed by a learned potential and then loosely by DFT, which in a few left the potential's cell as it was.", "The formation energy leaves out zero-point energy, which matters with so much hydrogen, and in our tests those of compounds rich in N–H bonds lay 0.06 to 0.19 eV per atom below their measured enthalpies.", "The cohesive energy is relative to free atoms, and not to free molecules.", "An organic compound can lie far above the hull and still keep, since its bonds change only over high barriers.", "The groups are judged by their atoms' distances, and leave out bonds to metals.", "A label such as C1 counts that element's sites, in the structure's order.", "The formation energy is relative to graphite, H₂ molecules and N₂ molecules.", "Our list of phases has no other structure of this formula, so none was compared.", "In a crystal of molecules, the gap in r²SCAN+rVV10 was typically 35 to 45% narrower than by G₀W₀ in our tests."], "structure": {"cell": {"a": 5.813, "b": 8.795, "c": 10.46, "alpha": 84.93, "beta": 82.47, "gamma": 80.16}, "sites": [["C", "2i", 0.0179, 0.0883, 0.1444], ["C", "2i", 0.0824, 0.5856, 0.7956], ["C", "2i", 0.0958, 0.7152, 0.5645], ["C", "2i", 0.1366, 0.1514, 0.2463], ["C", "2i", 0.1632, 0.3192, 0.206], ["C", "2i", 0.2051, 0.6444, 0.8983], ["C", "2i", 0.2223, 0.8159, 0.8717], ["C", "2i", 0.2227, 0.5977, 0.6598], ["C", "2i", 0.2359, 0.6936, 0.3268], ["C", "2i", 0.2634, 0.7445, 0.4452], ["C", "2i", 0.3945, 0.717, 0.2178], ["C", "2i", 0.3881, 0.1554, 0.6558], ["C", "2i", 0.4178, 0.207, 0.7739], ["C", "2i", 0.4538, 0.82, 0.4528], ["H", "2i", 0.0036, 0.967, 0.1713], ["H", "2i", 0.0461, 0.337, 0.4665], ["H", "2i", 0.0687, 0.4641, 0.8224], ["H", "2i", 0.0974, 0.069, 0.4361], ["H", "2i", 0.1035, 0.6263, 0.993], ["H", "2i", 0.0874, 0.6361, 0.32], ["H", "2i", 0.1328, 0.0905, 0.0524], ["H", "2i", 0.2632, 0.3643, 0.2716], ["H", "2i", 0.2622, 0.3254, 0.1095], ["H", "2i", 0.2611, 0.4856, 0.6172], ["H", "2i", 0.3011, 0.8576, 0.9487], ["H", "2i", 0.2436, 0.0939, 0.6488], ["H", "2i", 0.3097, 0.081, 0.2518], ["H", "2i", 0.3396, 0.8322, 0.7825], ["H", "2i", 0.2953, 0.187, 0.859], ["H", "2i", 0.38, 0.5755, 0.9024], ["H", "2i", 0.3936, 0.63, 0.6675], ["H", "2i", 0.3697, 0.6766, 0.1263], ["H", "2i", 0.4759, 0.8608, 0.5447], ["N", "2i", 0.0031, 0.8613, 0.6248]], "relaxed_in": "r²SCAN+rVV10", "before_relaxation": {"source": "a measured one from the Crystallography Open Database", "space_group": "P-1", "cell": {"a": 5.933, "b": 9.089, "c": 10.619, "alpha": 85.05, "beta": 81.81, "gamma": 79.99}, "sites": [["C", "2i", 0.0285, 0.0961, 0.1452], ["C", "2i", 0.0834, 0.5884, 0.793], ["C", "2i", 0.1011, 0.7132, 0.5663], ["C", "2i", 0.1377, 0.1585, 0.247], ["C", "2i", 0.1592, 0.3219, 0.2093], ["C", "2i", 0.1967, 0.6459, 0.8961], ["C", "2i", 0.2073, 0.8129, 0.8726], ["C", "2i", 0.2248, 0.6025, 0.6603], ["C", "2i", 0.2385, 0.6945, 0.3307], ["C", "2i", 0.2653, 0.7428, 0.4473], ["C", "2i", 0.3921, 0.7188, 0.2226], ["C", "2i", 0.3959, 0.1581, 0.655], ["C", "2i", 0.4258, 0.2071, 0.7703], ["C", "2i", 0.451, 0.8169, 0.4528], ["H", "2i", 0.0115, 0.9908, 0.1705], ["H", "2i", 0.029, 0.3302, 0.4582], ["H", "2i", 0.071, 0.4806, 0.8151], ["H", "2i", 0.08, 0.081, 0.432], ["H", "2i", 0.1077, 0.6278, 0.9805], ["H", "2i", 0.1132, 0.6441, 0.3248], ["H", "2i", 0.1315, 0.0976, 0.0633], ["H", "2i", 0.239, 0.3614, 0.2715], ["H", "2i", 0.2504, 0.33, 0.1241], ["H", "2i", 0.262, 0.5028, 0.6246], ["H", "2i", 0.2643, 0.8483, 0.9459], ["H", "2i", 0.2706, 0.1075, 0.6497], ["H", "2i", 0.2952, 0.0996, 0.2524], ["H", "2i", 0.3178, 0.8289, 0.7956], ["H", "2i", 0.3214, 0.1899, 0.8445], ["H", "2i", 0.3551, 0.5896, 0.8971], ["H", "2i", 0.3723, 0.6345, 0.6699], ["H", "2i", 0.3721, 0.6844, 0.1435], ["H", "2i", 0.4725, 0.8508, 0.5318], ["N", "2i", 0.0067, 0.8554, 0.6263]]}}, "values": {"formation_energy_eV_per_atom": -0.089, "energy_above_hull_meV_per_atom": 105, "cohesive_energy_eV_per_atom": 4.71, "band_gap_eV": 3.73, "gap_is_direct": false, "least_direct_gap_eV": 3.74, "density_g_per_cm3": 1.28, "volume_Å3_per_atom": 7.66, "magnetic_order": "none", "covalent_groups_of_non_metals_per_formula_unit": {"C14H19N": 1}, "dimensions_of_bonding": 0, "is_polar": false, "nearest_neighbours_Å": {"H–N": 1.01, "C–H": 1.08, "C–C": 1.39}, "neighbours": {"C1, C5, C6, C7 and C8": "2 H at 1.09 to 1.10 Å (106 to 107° apart) and 2 C at 1.52 to 1.55 Å (C–C–C 108 to 113°)", "C2": "1 H at 1.09 Å and 3 C (2 at 1.53 and 1 at 1.55 Å)", "C3 and C4": "1 H at 1.09 to 1.10 Å, 1 N at 1.47 to 1.49 Å and 2 C at 1.51 to 1.53 Å", "C9, C11, C12, C13 and C14": "1 H at 1.08 to 1.09 Å and 2 C at 1.39 to 1.40 Å (C–C–C 120 to 121°)", "C10": "3 C (1 at 1.39, 1 at 1.40 and 1 at 1.51 Å)", "H1, H2, H3, H5, H6, H7, H8, H9, H10, H11, H12, H13, H14, H15, H16, H17, H18 and H19": "1 C at 1.08 to 1.10 Å", "H4": "1 N at 1.01 Å, facing 1 N at 2.64 Å (N–H···N 133°)", "N": "1 H at 1.01 Å and 2 C at 1.47 and 1.49 Å (C–N–C 116°)"}, "lowest_mixture_of_other_formulas": [{"formula": "CH4", "space_group": "I-43m", "share_of_atoms": 0.588, "formation_energy_eV_per_atom": -0.258, "structure_is_from": "the Materials Project"}, {"formula": "C", "share_of_atoms": 0.294}, {"formula": "NH3", "space_group": "P2_13", "share_of_atoms": 0.118, "formation_energy_eV_per_atom": -0.365, "structure_is_from": "the Materials Project"}], "energy_above_that_mixture_meV_per_atom": 105}, "measured": ["Measured at 173 K: a = 5.933 Å, b = 9.089 Å, c = 10.619 Å, α = 85.05°, β = 81.81° and γ = 79.99° (Journal of the American Chemical Society, 2009; COD 4104997). The relaxed volume is 6.4% smaller. In the measured cell, the relaxed fractional coordinates put every atom but H within 0.11 Å of its measured place, and every H within 0.26 Å. A measured place of H is often rough, above all where it was found with X-rays, which hardly see H and put it too near the atom that it is bonded to."], "notes_on_the_results": {"notes": ["DFT reaches this structure both by itself and after a learned potential has taken the relaxation's first steps. No distortion of lower symmetry was looked for, except any that an order of spins or orbitals brings, so the crystal may be unstable against one.", "Its volume ends 6% smaller than in the measured structure from which it began. The calculation leaves out thermal and zero-point expansion.", "The strongest bonds, judged by their lengths, form separate C₁₄H₁₉N groups, and the shortest contact between those is H–H at 2.08 Å. Between atoms other than H it is N–N at 3.41 Å.", "No moments survive from a start with parallel spins.", "The band gap is indirect, from the zone-boundary point k = (0.5, 0.5, 0.5) to the zone-boundary point k = (0.5, 0, 0). The least direct gap lies at the zone-boundary point k = (0.5, 0.5, 0.5). Here k is in the reciprocal axes of the conventional cell."]}, "run_times": {"relaxation_and_ground_state": ["The learned potential PET-MAD, first guess at the structure, which DFT may not use (68 atoms): 35 s on 4 vCPUs (Intel Xeon).", "r²SCAN+rVV10 single point, 2 runs (68 atoms, 18 k-points, spin-polarised): 12 to 13 s each on 16 vCPUs (AMD EPYC).", "r²SCAN+rVV10 relaxation, 3 runs (68 atoms): from 19 s (12 k-points, 11 steps) to 34 s (18 k-points, 12 steps) on 16 vCPUs (AMD EPYC), summing to 75 s.", "r²SCAN+rVV10 single point with band energies, 3 runs (68 atoms, 20 k-points): from 14 s (bands at 15 k-points) to 21 s (bands at 52 k-points) on 16 vCPUs (AMD EPYC), summing to 56 s.", "Together these used 44 vCPU-minutes."]}}